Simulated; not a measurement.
{"formula": "HfZnAl", "space_group": "P6_3/mmc", "property": "relaxed structure and formation energy", "method": {"name": "r²SCAN", "program": "dft", "known_error": "On alloys and other crystals with few anions or none in our tests, it missed measured formation enthalpies by 0.05 eV per atom and volumes by 1.5% on average. Its competing phases and elements may have used any of our builds. Put on one zero, their energies agreed within 0.13 meV per atom in nine of ten, but about one magnetic run in fifty ended in another state."}, "notes": ["The values with spin–orbit coupling rest on a further run, with no atom moved. All the others leave it out.", "The hull is built from a list of measured and predicted phases of these elements, in the same method. Most of those were relaxed by a learned potential and then loosely by DFT, which in a few left the potential's cell as it was.", "In our tests the cohesive energies of 22 transition metals missed by 0.4 eV per atom on average, and a compound carries its elements' errors in proportion.", "The states at the Fermi level are averaged over about 0.1 eV.", "The formation energy is relative to hcp Hf, hcp Zn and fcc Al."], "structure": {"cell": {"a": 4.319, "c": 6.273}, "sites": [["Hf", "2a", 0, 0, 0], ["Zn", "2c", "1/3", "2/3", 0.25], ["Al", "2d", "1/3", "2/3", 0.75]], "relaxed_in": "r²SCAN", "before_relaxation": {"source": "a calculated one from the Open Quantum Materials Database", "space_group": "Pnma", "cell": {"a": 6.312, "b": 4.329, "c": 7.542}, "sites": [["Hf", "4c", 0.0009, 0.25, 0.2367], ["Zn", "4c", 0.264, 0.25, 0.9153], ["Al", "4c", 0.2353, 0.25, 0.583]]}}, "values": {"formation_energy_eV_per_atom": -0.412, "energy_above_hull_meV_per_atom": 23, "cohesive_energy_eV_per_atom": 4.22, "band_gap_eV": 0.0, "states_at_fermi_level_per_eV_per_atom": 0.32, "unenhanced_sommerfeld_coefficient_mJ_per_K2_per_mol_of_atoms": 0.75, "density_g_per_cm3": 8.88, "volume_Å3_per_atom": 16.89, "magnetic_order": "none", "formation_energy_with_spin_orbit_eV_per_atom": -0.412, "band_gap_with_spin_orbit_eV": 0.0, "states_at_fermi_level_with_spin_orbit_per_eV_per_atom": 0.32, "dimensions_of_bonding": 3, "is_polar": false, "nearest_neighbours_Å": {"Zn–Al": 2.49, "Hf–Zn": 2.95}, "neighbours": {"Hf": "6 Zn at 2.95 Å, 6 Al at 2.95 Å and 2 Hf at 3.14 Å", "Zn": "5 Al (3 at 2.49 and 2 at 3.14 Å) and 6 Hf at 2.95 Å", "Al": "5 Zn (3 at 2.49 and 2 at 3.14 Å) and 6 Hf at 2.95 Å"}, "lowest_mixture_of_other_formulas": [{"formula": "Hf2ZnAl3", "space_group": "R-3m", "share_of_atoms": 0.667, "formation_energy_eV_per_atom": -0.5, "structure_is_from": "the Materials Project"}, {"formula": "HfZn2", "space_group": "Fd-3m", "share_of_atoms": 0.333, "formation_energy_eV_per_atom": -0.288, "structure_is_from": "the Materials Project"}], "energy_above_that_mixture_meV_per_atom": 17}, "notes_on_the_results": {"notes": ["DFT reaches this structure both by itself and after a learned potential has taken the relaxation's first steps. No distortion of lower symmetry was looked for, except any that an order of spins or orbitals brings, so the crystal may be unstable against one.", "The crystal's relaxation began in space group Pnma with 12 atoms in the primitive cell, and ended within 0.03 Å of the higher symmetry of space group P6_3/mmc.", "The crystal lies 23 meV per atom above another structure of this formula, one from the Materials Project in space group Imma. That structure has a formation energy of −0.435 eV per atom and 16.5 Å³ per atom, and is listed with 6 atoms in its primitive cell. On its own mesh of k-points, that structure's gap is zero in r²SCAN.", "No lower state came from starting with parallel spins."]}, "run_times": {"relaxation_and_ground_state": ["The learned potential PET-MAD, first guess at the structure, which DFT may not use (12 atoms): 11 s on 4 vCPUs (Intel Xeon).", "r²SCAN single point, 10 runs: from 5 s (6 atoms, 108 k-points, spin-polarised) to 25 s (12 atoms, 54 k-points, spin-polarised) on 4 vCPUs (Intel Xeon), summing to 2.5 min.", "r²SCAN relaxation, 4 runs: from 8 s (6 atoms, 1,152 k-points, 4 steps) to 27 s (12 atoms, 200 k-points, 8 steps) on 16 vCPUs (Intel Xeon), summing to 59 s.", "r²SCAN relaxation, 2 runs (4 steps): 19 s (6 atoms, 486 k-points) and 26 s (12 atoms, 80 k-points) on 4 vCPUs (Intel Xeon).", "r²SCAN single point with band energies (6 atoms, 567 k-points, bands at 182 k-points): 20 s on 4 vCPUs (Intel Xeon).", "r²SCAN single point with density of states (6 atoms, 245 k-points, 1,960-point k-mesh for the density of states): 15 s on 4 vCPUs (Intel Xeon).", "r²SCAN+SOC single point with density of states (6 atoms, 245 k-points, 1,960-point k-mesh for the density of states): 13 s on 16 vCPUs (Intel Xeon).", "Together these used 35 vCPU-minutes."]}}